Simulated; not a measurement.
{"formula": "Au2UI8", "space_group": "P-1", "property": "orbital make-up of the electronic states", "method": {"name": "r²SCAN+rVV10, with Löwdin's projections of the states", "program": "our DFT code", "known_error": "In our tests on 61 crystals, our DFT code and VASP agreed within 0.05 eV on a centre and 1 point on a share nine times in ten, but another choice of orbitals often changes a share by 10 to 60% of itself, and typically moves a centre by 0.1 eV, or by 0.3 for an early metal's d and 0.7 for a metal's p."}, "notes": ["Our DFT code projects the states on free atoms' orbitals, made orthogonal by Löwdin's method, and our own script averages over energy, so counts and shares are approximate.", "A shell's centre is the mean energy of the middle 80% of its filled states, over all its element's atoms, and its marks are the means around their 10% and 90% points. Its count includes its share of the bonds, so a formally empty shell has one too.", "Energies are from the Fermi level, and states are counted down to −12 eV, or −17 for U 6d and I 5p. A shell may have gaps between its marks, so its centre is a mean and needn't be a level. Weight in a distant band can pull a mark far out, and the centre too.", "In reality the 5f states of U are much changed by spin–orbit coupling and by correlation, which are left out, so their figures are only a rough guide.", "Densities of states are of both spins, and are converged to about 5%, except beside narrow peaks and in dips. Those at the Fermi level are averaged over about 0.1 eV, so beside a steep edge they take in its tail.", "The rest of the states lies in shells that aren't named, such as most elements' outer s, or in no orbital, as between the atoms. Most metals' empty p shells aren't projected on, so their neighbours' counts and shares take in part of that weight.", "The d shell of U is wide enough to take in part of the neighbours' states, so its weight in the filled states and at the Fermi level can be too high.", "These states are calculated without spin–orbit coupling, which would split Au 5d and I 5p.", "The remaining notes are on the crystal's structure and ground state.", "A partly filled 5f shell has several states in r²SCAN, and a calculation can end in one that is up to 0.1 eV per atom above the lowest, with another gap and another ranking of the magnetic orders.", "The ground state's moments on uranium are the spins alone, without the orbital moments that spin–orbit coupling brings. The real moments on uranium, and their order, may be quite different, or they may vanish.", "r²SCAN puts the filled 5f levels of uranium too high and the empty ones too low, which can close a gap.", "The ground state's band edges weren't searched for again with spin–orbit coupling, so its gap with that may be too wide. The ground state's two gaps alone don't show whether spin–orbit coupling has inverted the bands.", "Without a U, r²SCAN+rVV10 can turn an insulating oxide or halide with moments into a metal.", "r²SCAN+rVV10 can give a metal moments that are too large, or that the real one lacks, and can choose the wrong order."], "caution": "The crystal's structure or ground state is in some doubt; see the notes after the results.", "values": {"filled_shells": {"Au 5d": {"electrons_per_atom": 9.6, "centre_eV": -3.31, "lower_mark_eV": -4.5, "upper_mark_eV": -1.1}, "U 6d": {"electrons_per_atom": 2.7, "centre_eV": null, "lower_mark_eV": null, "upper_mark_eV": -1.5}, "U 5f": {"electrons_per_atom": 2.9, "centre_eV": -1.05, "lower_mark_eV": -2.0, "upper_mark_eV": -0.6}, "I 5p": {"electrons_per_atom": 5.1, "centre_eV": -2.15, "lower_mark_eV": -4.3, "upper_mark_eV": -0.6}}, "states_at_the_fermi_level_per_eV_per_atom": 0.092, "mean_states_per_eV_per_atom_in_ranges_from_the_fermi_level": {"−1.5 to 0 eV": 1.23, "−0.3 to 0 eV": 0.38, "0 to 0.3 eV": 0.25, "0 to 1.5 eV": 0.61}, "shares_at_the_fermi_level_percent": {"I 5p": 72, "Au 5d": 21, "U 5f": 4, "the rest": 3}, "states_at_the_fermi_level_per_eV_per_atom_of_its_element": {"Au 5d": 0.11, "U 6d": 0.004, "U 5f": 0.037, "I 5p": 0.091}}, "structure": {"cell": {"a": 7.477, "b": 7.35, "c": 8.59, "alpha": 90.74, "beta": 105.84, "gamma": 109.79}, "sites": [["Au", "2i", 0.4171, 0.2997, 0.3259], ["U", "1a", 0, 0, 0], ["I", "2i", 0.2437, 0.9241, 0.8172], ["I", "2i", 0.2379, 0.4194, 1.0335], ["I", "2i", 0.2248, 0.4378, 0.5309], ["I", "2i", 0.2444, 0.913, 0.3078]], "relaxed_in": "r²SCAN+rVV10", "starting_structure": "a calculated one from the Alexandria database"}, "ground_state": {"method": "r²SCAN+rVV10", "program": "our DFT code", "energy_above_hull_meV_per_atom": 39, "magnetic_order": "antiferromagnetic"}, "notes_on_the_results": {"notes": ["Part of U 6d lies far down, among the s bands, which pull its lower mark down to −12.4 eV, and can pull its centre too, which comes out at −3.90 eV, so neither is given as a value.", "Within 1.5 eV of the Fermi level the density of states, per eV and atom and averaged over about 0.1 eV, is highest (1.74) at −0.70 eV. Unaveraged, it is under 0.002, as in a gap or a very light band, from about +0.37 to +0.63 eV.", "The remaining notes are on the crystal's structure and ground state.", "The crystal's relaxation moved far from the starting structure."]}, "run_times": {"this_property": ["Our DFT code, r²SCAN+rVV10 single point with density of states (22 atoms, 75 k-points, 384-point k-mesh for the density of states, spin-polarised): 10 min on 16 vCPUs (Intel Xeon)."]}}